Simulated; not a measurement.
{"formula": "Sr2NiSbN", "space_group": "P4/mmm", "property": "optical response and colour of a metal", "method": {"name": "r²SCAN", "program": "dft", "known_error": "In our tests on 21 metals, its reflectance near 633 nm missed the measured one by 4 percentage points in the median, but by 19 to 28 in copper, TiN and AuAl₂, and in an earlier test by 38 in VN."}, "notes": ["The spectrum is that of independent particles, without local fields or spin–orbit coupling. The free electrons' damping isn't calculated, but taken as 0.1 eV. The transitions between bands are smeared by 0.1 eV, and their lifetimes, which would smooth peaks and dips, are left out.", "The lowest plasmon is taken as the first energy at which ε₁ rises through zero with an ε₂ under 2, or under 5 if that zero is sharp. The strongest peak of energy loss can lie far higher. Over 8 eV ε₁ often grazes zero, so the plasmon can be many eV wide, and another zero could have counted. Its energy hasn't been tested against measurement."], "caution": "Some of these results are doubtful; see the notes after them.", "structure": {"cell": {"a": 5.693, "c": 3.531}, "sites": [["Sr", "2e", 0, 0.5, 0.5], ["Ni", "1a", 0, 0, 0], ["Sb", "1c", 0.5, 0.5, 0], ["N", "1b", 0, 0, 0.5]], "relaxed_in": "r²SCAN", "starting_structure": "a calculated one from the Alexandria database"}, "values": {"unscreened_plasma_energy_of_free_electrons_eV": 4.3, "least_unscreened_plasma_energy_over_polarisations_eV": 0.9, "polarisation_of_plasmon_and_onset": "along c", "lowest_plasmon_eV": 9.71, "interband_onset_eV": 0.82, "reflectance_percent": {"450 nm": 34, "550 nm": 45, "633 nm": 46, "650 nm": 47}, "permittivity_at_633_nm": {"ε1": 4.2, "ε2": 3.7}, "dip_in_reflectance": {"wavelength_nm": 430, "reflectance_percent": 33}, "interband_ε2": {"0.5 eV": 3.2, "0.75 eV": 3.8, "1 eV": 3.8, "1.25 eV": 4.0, "1.5 eV": 2.9, "2 eV": 3.6, "3 eV": 8.0, "5 eV": 5.6}, "colour_CIELAB": {"L*": 73, "a*": -3, "b*": 11, "C*": 11}, "sunlight_absorbed_by_an_opaque_piece_percent": 55, "daylight_through_a_10_nm_film_percent": 49, "width_of_hyperbolic_range_eV": 2.23, "absorption_of_a_small_sphere_in_water_um2_per_um3": {"400 to 700 nm": 21, "700 to 1350 nm": 3.1}, "mean_interband_ε2_from_800_to_2500_nm": 3.7}, "ground_state": {"method": "r²SCAN", "program": "dft", "energy_above_hull_meV_per_atom": 65, "magnetic_order": "none"}, "notes_on_the_results": {"notes": ["A reflectance is a flat surface's at normal incidence, and the colour is that of its mirror reflection in daylight. They and ε are means over polarisations. The film is free-standing, and the sunlight is AM1.5G. The sphere is far smaller than the wavelength, and a value for a range is a mean over photon energy. The dip is the lowest clear local minimum from 390 to 750 nm, and its place is only rough.", "The crystal is so anisotropic that the film is calculated from the whole tensor of ε, and not from its mean. The film's value is the daylight that passes through flat grains which are much wider than the wavelength, averaged over all their orientations, for unpolarised light that falls face on. A single crystal 10 nm thick would pass 38 to 58%, depending on its orientation. A film whose grains are far smaller than its thickness would pass 50%, by Bruggeman's effective medium. We haven't tested either model of the grains against a measured film, and grains of a size between them can give a value outside both.", "The free electrons' plasma energy is 4.30 eV (0.9 across c and 7.3 along c). The plasmon is given for light polarised along c, where the crystal conducts best. That polarisation's ε₁ first rises through zero at 2.97 eV, but with an ε₂ of 4.1 that is too damped to count as a plasmon. With such a loss a zero counts only if its width is under a fifth of its energy, and this one's width is more than that energy. The lowest zero that is sharp, or has little loss, is the plasmon at 9.71 eV.", "Up to 8 eV, the mean ε₂ of the transitions between bands has local peaks of 4.0 at 1.2 eV, 9.7 at 3.2 eV and 8.5 at 4.3 eV. For light polarised along c, the ε₂ of the transitions between bands first reaches 1 at 0.82 eV. A clear window, in which it stays under 1 just above the plasmon, is looked for only where the plasmon lies under 5 eV.", "At 633 nm, by axis, ε is 11 + 3.6i across c and −9.3 + 4.0i along c. Depending on the polarisation, it reflects 30% across c and 79% along c, a contrast of 49 points.", "Between 0.5 and 5 eV, a small sphere of it in water absorbs with its most prominent peak at 2.49 eV, where its cross-section for each volume is 39 μm² per μm³ and ε is −3.4 + 2.6i for the polarisation that absorbs most. By 5 eV that cross-section has risen further, to 58. The sphere's plasmon needs ε₁ near −3.5 and a small ε₂.", "From 0.32 eV to 2.55 eV the crystal is hyperbolic: ε₁ is negative for one polarisation and positive for another, and in both larger in size than ε₂. The loss matters least at 1.48 eV, where ε is 8.1 + 2.2i across c and −19 + 6.3i along c. Its lower end is set by the positive ε₁, and just beyond it ε is 3.3 + 3.7i across c. Its upper end is set by the negative ε₁, and just beyond it ε is −2.6 + 2.6i along c.", "Its free electrons move almost only along one direction. Such a metal often opens a gap by a Peierls distortion, which needs a larger cell or less symmetry than the relaxation allows."]}, "run_times": {"this_property": ["r²SCAN single point with independent-particle optics (5 atoms, 504 k-points, 252-point k-mesh for the optics, 78 bands, k·p interpolation between the k-points): 31 s on 4 vCPUs (AMD EPYC)."]}}